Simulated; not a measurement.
{"reaction": "Zr(SiH3)(OMe)3 → Zr(OMe)3 + SiH3", "what": "Loss of SiH3 from trimethoxo(silyl)zirconium as a radical, in the gas", "ligands": {"SiH3": "silyl", "OMe": "methoxo"}, "about": "Each species is calculated as one uncharged molecule in vacuum, in its lowest form found, whatever its form in a real solid, liquid or vapour. Molecules are chosen to fill series, and some have never been made.", "series": ["Loss of SiH3 from M(SiH3)(OMe)3 as a radical, in the gas", "Loss of X from Zr(OMe)3X as a radical, in the gas", "Loss of SiH3 from Zr(SiH3)Z3 as a radical, in the gas"], "method": {"program": "The DFT code, in Gaussian basis sets, with all electrons and scalar relativity (X2C).", "structures": "Shapes, conformers and spins were searched with the learned potential OrbMol-v2. The lowest few of each spin were then relaxed in PBE0-D3(BJ), which also gave the harmonic vibrations. That used x2c-TZVPPall on C and H, and the energies' basis on other atoms.", "energies": "Single points on those structures, each with a search for lower electronic states, in x2c-TZVPPall (quadruple zeta from K on) with added diffuse functions, and with no counterpoise correction. Open shells are unrestricted, and so is a singlet where that lowers it. Each species has the spin that is lowest in ωB97M-V, which is the main method. ωB97M(2) is a double hybrid. Its second-order term can fail badly for a partly filled d shell, above all in the first row.", "CCSD(T)": "On restricted Hartree–Fock orbitals, in x2c-TZVPPall, plus MP2's change on going to x2c-QZVPPall with added diffuse functions. Hf to Hg instead have cc-pwCVTZ-PP and cc-pwCVQZ-PP, with core potentials. The valence is correlated, with any shells just under it, and the rest is frozen. It isn't extrapolated to a complete basis.", "thermal_terms": "An ideal gas at 1 bar, of rigid rotors with PBE0-D3(BJ)'s unscaled harmonic vibrations. The entropy of modes under about 100 cm⁻¹ is damped by Grimme's formula. Only one conformer counts, so entropies and free energies of floppy molecules are rough. All the methods share these terms, and the spin–orbit shift.", "charges_and_bond_orders": "Intrinsic charges and spin populations come from the DFT code's own form of intrinsic atomic orbitals, and bond orders are Wiberg–Mayer indices in similar orbitals.", "spin_orbit_coupling": "Its shift is that of self-consistent two-component PBE0, in a triple-zeta basis with spin–orbit core potentials on heavy atoms. A light degenerate radical has its first-order lowering instead, and a free F, Cl or Br atom has its hydride's shift plus that lowering (an atom's from the DFT code's built-in PBE atom)."}, "check_against_measurements": "This reaction counts as unchecked, as the check had too few cases like it. On 30 measured transition metals' bond enthalpies (nearly all to F, Cl or methyl, and none of them to Zr or Hf), ωB97M-V is off by a mean of 18 kJ/mol (4.8%), and passes the marks that were set beforehand.", "check_of_the_search": "Of 139 random reactions that were searched again, with 2.5 times the effort and other random starts, 0 of 263 species and 2 of 32 saddles came out over 4 kJ/mol lower. The largest fall in a barrier was 41 kJ/mol (13%). The reaction enthalpies moved by a mean of 0.1 kJ/mol (0.04%). That leaves out 1 whose repeat hadn't ended.", "products_less_reactants": {"enthalpy_at_298_K_kJ_per_mol": {"ωB97M-V": 260.6, "PBE0-D3(BJ)": 252.6, "r²SCAN-D4": 241.0, "ωB97M(2)": 257.5, "CCSD(T)": 258.2}, "agreement": "The 5 values agree on its sign. They span 20 kJ/mol, or 8% of ωB97M-V's.", "its_parts_kJ_per_mol": {"ωB97M-V electronic energy": 267.6, "spin–orbit shift": 0.0, "PBE0-D3(BJ) zero-point energy": -8.2, "heating to 298 K": 1.2}, "PBE0-D3(BJ)_entropy_at_298_K_J_per_mol_K": 161, "ωB97M-V_Gibbs_energy_at_1_bar_kJ_per_mol": {"298 K": 213, "500 K": 178, "700 K": 144}, "D3(BJ)_dispersion's_part_of_PBE0's_value_kJ_per_mol": 9.1}, "the_broken_bond_in_PBE0-D3(BJ)": {"ligand": "SiH3", "distances_Å": {"Zr–Si": 2.775}, "bond_order": 0.84, "relaxed_force_constant_N_per_m": 102, "ligand's_intrinsic_charge_e": -0.38, "ligand's_Bader_charge_e": -0.5, "electronic_energy_to_part_the_unrelaxed_fragments_kJ_per_mol": 278, "their_relaxation_afterwards_kJ_per_mol": {"the rest": -12, "the ligand": -7}}, "ceilings_on_the_rate": {"method": "A rough ceiling, as no path was searched: the equilibrium constant, times the rate at which the two products would rejoin if every collision of hard spheres 5 Å across did so, and at most kT/h. A barrier to rejoining, a change of spin or the need to line up makes the real rate lower, perhaps by powers of ten. It's the forward rate alone, in the high-pressure limit, so a small molecule at a reactor's pressure can be far slower, and a surface far faster. The rates aren't checked against measurements, and an error of 10 kJ/mol changes one 8-fold at 300 °C. The methods share their entropies, whose error can be tenfold too, and isn't in the spread.", "200 °C": {"log10_of_the_rate_per_s": {"ωB97M-V": -10.3, "PBE0-D3(BJ)": -9.4, "r²SCAN-D4": -8.1, "ωB97M(2)": -9.9, "CCSD(T)": -10.0}, "spread_across_methods_in_powers_of_ten": 2.2, "in_ωB97M-V": {"set_by": "the products' parting", "ΔH_kJ_per_mol": 259, "log10_of_the_prefactor_of_exp(−ΔH/RT)_per_s": 18.3}}, "300 °C": {"log10_of_the_rate_per_s": {"ωB97M-V": -5.3, "PBE0-D3(BJ)": -4.5, "r²SCAN-D4": -3.5, "ωB97M(2)": -5.0, "CCSD(T)": -5.0}, "spread_across_methods_in_powers_of_ten": 1.8, "in_ωB97M-V": {"set_by": "the products' parting", "ΔH_kJ_per_mol": 257, "log10_of_the_prefactor_of_exp(−ΔH/RT)_per_s": 18.2}}, "400 °C": {"log10_of_the_rate_per_s": {"ωB97M-V": -1.7, "PBE0-D3(BJ)": -1.1, "r²SCAN-D4": -0.2, "ωB97M(2)": -1.5, "CCSD(T)": -1.5}, "spread_across_methods_in_powers_of_ten": 1.5, "in_ωB97M-V": {"set_by": "the products' parting", "ΔH_kJ_per_mol": 256, "log10_of_the_prefactor_of_exp(−ΔH/RT)_per_s": 18.1}}}, "species": [{"species": "Zr(SiH3)(OMe)3", "name": "trimethoxo(silyl)zirconium", "formula": "C3H12O3SiZr", "spin": "singlet", "starts_relaxed": {"by the learned potential": 32, "by DFT, until clearly higher": 1}, "in_PBE0-D3(BJ)": {"bonds_to_the_centre": [{"ligand": "SiH3", "count": 1, "distances_Å": {"Zr–Si": 2.775}, "bond_order": 0.84, "relaxed_force_constant_N_per_m": 102, "ligand's_intrinsic_charge_e": -0.38}, {"ligand": "OMe", "count": 3, "distances_Å": {"Zr–O": 1.909}, "bond_order": 1.03, "relaxed_force_constant_N_per_m": 394, "ligand's_intrinsic_charge_e": -0.35}], "angles_degrees": {"O–Zr–O": [114], "O–Zr–Si": [104]}, "centre's_charge_e": {"intrinsic": 1.43, "Bader": 2.41}, "dipole_moment_D": 4.26, "highest_filled_level_eV": -6.47, "orbital_gap_eV": 5.88, "zero_point_energy_kJ_per_mol": 388.2, "entropy_at_298_K_J_per_mol_K": 526, "strongest_harmonic_infrared_bands_[cm⁻¹,km/mol]": [[538, 194], [848, 313], [1204, 1302], [2152, 363], [3017, 316]], "atoms_Å": "Zr 0.000 0.000 0.000; Si -1.799 -0.465 2.061; H -1.448 0.251 3.329; H -3.199 -0.037 1.746; H -1.910 -1.908 2.447; C -1.105 -1.686 -2.607; O -0.701 -0.990 -1.473; H -0.922 -1.093 -3.509; H -0.559 -2.630 -2.697; H -2.174 -1.908 -2.552; C 2.928 -1.094 1.044; O 1.662 -0.663 0.664; H 3.578 -0.241 1.261; H 3.388 -1.689 0.250; H 2.860 -1.713 1.943; C 0.001 3.252 -0.531; O -0.036 1.892 -0.245; H 1.028 3.580 -0.720; H -0.604 3.479 -1.414; H -0.392 3.825 0.314"}}, {"species": "Zr(OMe)3", "name": "trimethoxozirconium", "formula": "C3H9O3Zr", "spin": "doublet", "⟨S²⟩_in_ωB97M-V": 0.751, "starts_relaxed": {"by the learned potential": 32, "by DFT, until clearly higher": 1}, "in_PBE0-D3(BJ)": {"bonds_to_the_centre": [{"ligand": "OMe", "count": 3, "distances_Å": {"Zr–O": 1.922}, "bond_order": 0.99, "relaxed_force_constant_N_per_m": 376, "ligand's_intrinsic_charge_e": -0.39}], "angles_degrees": {"O–Zr–O": [120]}, "centre's_charge_e": {"intrinsic": 1.18, "Bader": 2.04}, "centre's_intrinsic_spin_population": 1.05, "dipole_moment_D": 0.02, "highest_filled_level_eV": -4.37, "orbital_gap_eV": 3.2, "zero_point_energy_kJ_per_mol": 324.6, "entropy_at_298_K_J_per_mol_K": 470, "strongest_harmonic_infrared_bands_[cm⁻¹,km/mol]": [[526, 232], [1181, 38], [1207, 1422], [3007, 354], [3076, 207]], "atoms_Å": "Zr 0.000 0.000 0.000; C -3.122 -0.926 0.592; O -1.811 -0.550 0.332; H -3.511 -0.404 1.472; H -3.182 -2.003 0.779; H -3.768 -0.691 -0.260; C 1.461 -0.836 -2.849; O 0.862 -0.477 -1.650; H 1.580 0.039 -3.496; H 0.855 -1.576 -3.383; H 2.452 -1.267 -2.674; C 1.647 1.797 2.238; O 0.945 1.039 1.312; H 1.871 1.204 3.130; H 1.061 2.669 2.547; H 2.593 2.152 1.817"}}, {"species": "SiH3", "name": "silyl radical", "formula": "H3Si", "smiles": "[SiH3]", "spin": "doublet", "⟨S²⟩_in_ωB97M-V": 0.751}], "run_times": ["search over shapes, conformers and spins, with the learned potential OrbMol-v2, 3 runs (4 to 20 atoms): 11 to 114 s each on 4 vCPUs (AMD EPYC).", "PBE0-D3(BJ) relaxations and vibrations, in the DFT code, 2 runs (16 to 20 atoms): 263 to 295 s each on 8 vCPUs (AMD EPYC).", "single points in four functionals, with PBE0's charges and bond orders, in the DFT code, 2 runs (16 to 20 atoms): 177 to 196 s each on 8 vCPUs (AMD EPYC).", "PBE0-D3(BJ) relaxations and vibrations, in the DFT code (4 atoms): 9 s on 4 vCPUs (AMD EPYC).", "single points in four functionals, with PBE0's charges and bond orders, in the DFT code (4 atoms): 11 s on 4 vCPUs (AMD EPYC).", "PBE0 single points without and with spin–orbit coupling, in the DFT code (20 atoms): 20 s on 8 vCPUs (AMD EPYC).", "CCSD(T) in a triple-zeta basis, and MP2 in a quadruple-zeta one, in the DFT code, 2 runs (16 to 20 atoms): 409 to 980 s each on 32 vCPUs (AMD EPYC).", "PBE0 single points without and with spin–orbit coupling, in the DFT code, 2 runs (4 to 16 atoms): 4 to 193 s each on 4 vCPUs (AMD EPYC).", "CCSD(T) in a triple-zeta basis, and MP2 in a quadruple-zeta one, in the DFT code, in which at least one calculation stopped for want of memory (16 atoms): 143 s on 16 vCPUs (AMD EPYC).", "CCSD(T) in a triple-zeta basis, and MP2 in a quadruple-zeta one, in the DFT code (4 atoms): 4 s on 4 vCPUs (AMD EPYC).", "PBE0-D3(BJ) single points of the two unrelaxed fragments, in the DFT code (16 atoms): 16 s on 8 vCPUs (Intel Xeon)."]}